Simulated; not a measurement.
{"formula": "U4PSe3", "space_group": "P2/m", "property": "orbital make-up of the electronic states", "method": {"name": "r²SCAN, with Löwdin's projections of the states", "program": "our DFT code", "known_error": "In our tests on 61 crystals, our DFT code and VASP agreed within 0.05 eV on a centre and 1 point on a share nine times in ten, but another choice of orbitals often changes a share by 10 to 60% of itself, and typically moves a centre by 0.1 eV, or by 0.3 for an early metal's d and 0.7 for a metal's p."}, "notes": ["Our DFT code projects the states on free atoms' orbitals, made orthogonal by Löwdin's method, and our own script averages over energy, so counts and shares are approximate.", "A shell's centre is the mean energy of the middle 80% of its filled states, over all its element's atoms, and its marks are the means around their 10% and 90% points. Its count includes its share of the bonds, so a formally empty shell has one too.", "Energies are from the Fermi level, and states are counted down to −12 eV, or −17 for U 6d, P 3p and Se 4p. A shell may have gaps between its marks, so its centre is a mean and needn't be a level. Weight in a distant band can pull a mark far out, and the centre too.", "In reality the 5f states of U are much changed by spin–orbit coupling and by correlation, which are left out, so their figures are only a rough guide.", "Densities of states are of both spins, and are converged to about 5%, except beside narrow peaks and in dips. Those at the Fermi level are averaged over about 0.1 eV, so beside a steep edge they take in its tail.", "The rest of the states lies in shells that aren't named, such as most elements' outer s, or in no orbital, as between the atoms. Most metals' empty p shells aren't projected on, so their neighbours' counts and shares take in part of that weight.", "The d shell of U is wide enough to take in part of the neighbours' states, so its weight in the filled states and at the Fermi level can be too high.", "These states are calculated without spin–orbit coupling, which would split Se 4p.", "The remaining notes are on the crystal's structure and ground state.", "A partly filled 5f shell has several states in r²SCAN, and a calculation can end in one that is up to 0.1 eV per atom above the lowest, with another gap and another ranking of the magnetic orders. In our tests, r²SCAN's volumes for metals with moments on uranium ran from 4% too small to 7% too large. An order of the 5f electrons can distort a crystal far more here than it really does: in our tests it strained a cubic one by 3.5%.", "DFT can miss strong correlation in the 5f bands of uranium, so the real states at the Fermi level may be quite different.", "r²SCAN can give a metal moments that are too large, or that the real one lacks, and can choose the wrong order."], "caution": "The crystal's structure or ground state is in some doubt; see the notes after the results.", "structure": {"cell": {"a": 6.928, "b": 3.981, "c": 7.503, "beta": 107.69}, "sites": [["U", "2m", 0.2449, 0, 0.757], ["U", "2n", 0.2398, 0.5, 0.2389], ["P", "1a", 0, 0, 0], ["Se", "1e", 0.5, 0.5, 0], ["Se", "1f", 0, 0.5, 0.5], ["Se", "1g", 0.5, 0, 0.5]], "relaxed_in": "r²SCAN", "starting_structure": "a calculated one from the Alexandria database"}, "values": {"filled_shells": {"U 6d": {"electrons_per_atom": 2.5, "centre_eV": null, "lower_mark_eV": null, "upper_mark_eV": -0.6}, "U 5f": {"electrons_per_atom": 3.1, "centre_eV": -0.78, "lower_mark_eV": -2.5, "upper_mark_eV": -0.4}, "P 3p": {"electrons_per_atom": 3.5, "centre_eV": -3.24, "lower_mark_eV": -4.5, "upper_mark_eV": -2.8}, "Se 4p": {"electrons_per_atom": 4.2, "centre_eV": -4.75, "lower_mark_eV": -5.9, "upper_mark_eV": -3.8}}, "states_at_the_fermi_level_per_eV_per_atom": 0.54, "mean_states_per_eV_per_atom_in_ranges_from_the_fermi_level": {"−1.5 to 0 eV": 1.19, "−0.3 to 0 eV": 0.53, "0 to 0.3 eV": 0.84, "0 to 1.5 eV": 1.73}, "shares_at_the_fermi_level_percent": {"U 5f": 64, "U 6d": 28, "Se 4p": 3, "P 3p": 1, "the rest": 3}, "states_at_the_fermi_level_per_eV_per_atom_of_its_element": {"U 6d": 0.3, "U 5f": 0.69, "P 3p": 0.039, "Se 4p": 0.049}}, "ground_state": {"method": "r²SCAN", "program": "our DFT code", "energy_above_hull_meV_per_atom": 0, "magnetic_order": "antiferromagnetic"}, "notes_on_the_results": {"notes": ["Part of U 6d lies far down, among the s bands, which pull its lower mark down to −10.4 eV, and can pull its centre too, which comes out at −3.62 eV, so neither is given as a value.", "Within 1.5 eV of the Fermi level the density of states, per eV and atom and averaged over about 0.1 eV, is highest (3.30) at +1.10 eV. Within 1.5 eV of the Fermi level it is lowest (0.25) at the lower end of that range.", "The remaining notes are on the crystal's structure and ground state.", "The crystal's relaxation began in space group Cmmm with 8 atoms in the primitive cell, and didn't keep that symmetry.", "The ground state's moments on uranium are the spins alone, without the orbital moments that spin–orbit coupling brings. The real moments on uranium, and their order, may be quite different, and in many such metals they vanish.", "The pattern of the opposed spins is in doubt, since the order that was lowest in rougher runs seems to lack a change of structure by which the ground state gained.", "Against the structure on which the magnetic orders were first compared, the lowest one's relaxation strains the crystal by up to 4.5%."]}, "run_times": {"this_property": ["Our DFT code, r²SCAN single point with density of states (16 atoms, 135 k-points, 765-point k-mesh for the density of states, spin-polarised): 1.8 min on 16 vCPUs (AMD EPYC)."]}}